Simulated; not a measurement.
{"formula": "YbAuCd", "space_group": "Pnma", "property": "Bader charges", "method": {"name": "r²SCAN, with Bader's analysis of the density", "program": "our DFT code", "known_error": "In our tests on over 100 crystals, our DFT code's and VASP's mean charges of an element differed by 0.01 e in the median, and by about 0.3 e at most, in perchlorates, where our DFT code's match a calculation with all the electrons."}, "notes": ["A Bader charge is not an oxidation state: in a salt it's usually smaller, and in an alloy it also counts how the atoms share the space.", "Our own script averages the atoms' charges, and gives any maximum of the density on a bond between two like atoms of a non-metal or metalloid to those atoms.", "Electrons between the atoms, as in an electride, count as an atom's unless the density has a maximum there.", "The values leave out spin–orbit coupling.", "The remaining notes are on the crystal's structure and ground state.", "r²SCAN binds trivalent Yb too weakly, by about 0.6 eV for each Yb atom beyond its usual error, and divalent YbCl₂ by 0.4, in our tests against measurement. It also puts Yb's filled 4f levels too high, which narrows the gap of a compound of divalent Yb or closes it."], "caution": "The crystal's structure or ground state is in some doubt; see the notes after the results.", "structure": {"cell": {"a": 7.258, "b": 4.298, "c": 8.79}, "sites": [["Yb", "4c", 0.0482, 0.25, 0.1806], ["Au", "4c", 0.2415, 0.25, 0.8688], ["Cd", "4c", 0.1387, 0.25, 0.558]], "relaxed_in": "r²SCAN", "starting_structure": "a measured one from the Crystallography Open Database"}, "values": {"mean_charges_e": {"Yb": 1.42, "Au": -1.38, "Cd": -0.04}, "mean_basin_volumes_Å3": {"Yb": 17.3, "Au": 29.1, "Cd": 22.2}}, "ground_state": {"method": "r²SCAN", "program": "our DFT code", "energy_above_hull_meV_per_atom": 0, "magnetic_order": "none"}, "notes_on_the_results": {"notes": ["The remaining notes are on the crystal's structure and ground state.", "Spin–orbit coupling takes the ground state's density of states at the Fermi level from 0.72 to 1.64 per eV per atom. So large a change may come from a sharp peak, and is then unreliable."]}, "run_times": {"this_property": ["Our DFT code, r²SCAN single point with Bader charges (12 atoms, 320 k-points): 23 s on 16 vCPUs (AMD EPYC)."]}}